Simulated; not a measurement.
{"formula": "Rb2Mg3CdF12", "space_group": "R-3m", "property": "effective masses", "method": {"name": "r²SCAN without spin–orbit coupling or phonons, as the bare bands' conductivity masses, averaged over each edge's carriers at 300 K", "program": "The DFT code and BoltzTraP2 26.3.1"}, "notes": ["A carrier's mass is the harmonic mean over directions.", "The distance to the next band is the least at one k-point, among the states within 0.1 eV of the edge.", "A density-of-states mass is that of one band with both spins which would hold as many carriers.", "The moments are held in their order, which a real crystal may have lost at 300 K. Another order, even of nearly the same energy, can halve or double a heavy mass.", "Values are capped at 50 mₑ. A heavier mass is only rough, and the interpolation's noise can make it far too light.", "Coordinates of k are in the reciprocal axes of the conventional cell.", "The remaining notes are on the crystal's structure and ground state.", "r²SCAN can choose the wrong magnetic order, or give one to a crystal that really has none."], "caution": "Some of these results are doubtful; see the notes after them.", "structure": {"cell": {"a": 7.266, "c": 18.372}, "sites": [["Rb", "6c", 0, 0, 0.3944], ["Mg", "9d", 0.5, 0, 0.5], ["Cd", "3a", 0, 0, 0], ["F", "18h", 0.1302, 0.8698, 0.1842], ["F", "18h", 0.1424, 0.8576, 0.942]], "relaxed_in": "r²SCAN", "starting_structure": "a calculated one from the Alexandria database"}, "values": {"electron_mass_mₑ": 10, "electron_masses_by_direction_mₑ": {"in the ab plane": 9.7, "along c": 12}, "electron_density_of_states_mass_mₑ": 12, "effective_density_of_conduction_states_at_300_K_per_cm3": 9.9e+20, "conduction_bottom_at": "zone-boundary point k = (0, 0, 1.5)", "distance_to_the_next_conduction_band_of_its_spin_eV": 0.0, "distance_to_the_conduction_bottom_of_the_other_spin_eV": "over 5", "hole_mass_mₑ": 6.1, "hole_masses_by_direction_mₑ": {"in the ab plane": 4.2, "along c": "over 50"}, "hole_density_of_states_mass_mₑ": 9.5, "effective_density_of_valence_states_at_300_K_per_cm3": 7.4e+20, "valence_top_at": "near k = (0.32, 0.32, 0)", "distance_to_the_next_valence_band_of_its_spin_eV": 0.0, "distance_to_the_valence_top_of_the_other_spin_eV": 0.21}, "ground_state": {"method": "r²SCAN", "program": "dft", "energy_above_hull_meV_per_atom": 80, "magnetic_order": "ferromagnetic"}, "notes_on_the_results": {"notes": ["Electrons, whose edge lies at the zone-boundary point k = (0, 0, 1.5): 9.69 mₑ in the ab plane and 12.4 along c, with a harmonic mean of 10.5. Their density-of-states mass, that of one band with both spins which would hold as many carriers as all their valleys do, is 11.6 mₑ. Two bands of one spin meet at the edge, to within 5 meV. The other spin's edge lies about 6.51 eV higher.", "Holes, whose edge lies at a point near k = (0.32, 0.32, 0): 4.16 mₑ in the ab plane and 73 along c, with a harmonic mean of 6.07. Their density-of-states mass, that of one band with both spins which would hold as many carriers as all their valleys do, is 9.51 mₑ. At the edge's own wavevector, the next band of its spin lies 0.26 eV lower. Among the states within 0.1 eV of the edge, that vertical distance falls to zero. The other spin's edge lies about 0.21 eV lower.", "The gap of these bands, 0.10 eV, is well under HSE06's, 0.72, so their edges may be other states than the real ones, or have other shapes.", "The remaining notes are on the crystal's structure and ground state.", "In r²SCAN, a gap as narrow as this crystal's is often half the real one, or less."], "on_the_method": {"known_error": "We have no test on magnets or on bands as narrow as its electrons' and holes', whose masses depend strongly on the functional, and whose real carriers often hop as small polarons."}}, "run_times": {"this_property": ["r²SCAN single point with band energies, 6 runs (18 atoms, 196 k-points, spin-polarised): from 8 s (bands at 2 k-points) to 68 s (bands at 320 k-points) on 16 vCPUs (Intel Xeon), summing to 3.6 min.", "BoltzTraP2, band interpolation and Boltzmann transport (18 atoms, 10 bands, 416 irreducible k-points): 6 s on 4 vCPUs (AMD EPYC).", "Together these used 59 vCPU-minutes."]}}